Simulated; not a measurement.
{"guest": "Rh", "face": "MnP-type RhSi(011)", "about": "Rh in place of Si, from the face inwards. That bears on whether it gathers at the face of a growing film of RhSi, or is buried in it. The face was cut from the crystal with a = 5.57, b = 3.11, c = 6.39 Å, with Si outermost.", "method": "Plane-wave PAW DFT in VASP 6.6.1, with its usual datasets at 450 eV. rev-vdW-DF2 made the structures, from the proposals of the learned potential PET-MAD. RPBE, BEEF-vdW and r²SCAN+rVV10 are single points on those, with all lengths scaled to each one's own lattice. The face is an ideal one, in a small cell with no other defect, and energies are electronic unless they say otherwise. The slab is Rh32Si32, 9.8 Å thick with its lowest 20 atoms held, in a cell of 0.79 nm² by 23.6 Å. Its k-mesh is 3×3 for structures and 4×4 shifted for energies, which are extrapolated from a Gaussian smearing of 0.2 eV, and have a dipole correction. The slab's runs have no spin, and each state was tested for a magnet from one start in rev-vdW-DF2. Against rev-vdW-DF2's, lengths are +0.8% in RPBE, +0.5% in BEEF-vdW, -0.5% in r²SCAN+rVV10. The guest is counted from solid Rh, and the atom that it replaces from solid Si, which needn't be in equilibrium with this compound.", "search": "One Si atom was replaced in each of 4 of its planes. At each site, PET-MAD relaxed 32 starts up to 1.5 Å off the site, and DFT the lowest one or two that stayed within 2.4 Å of it and left the other atoms on theirs. Any structure in which whole planes of the film had slid was set aside, even if lower, since these values are for the unfaulted film. The guest may be lower between the atoms, on top of the face, or where a neighbour has filled the site, none of which is sought here, and nor is any barrier.", "known_errors": ["Our check against measurements, mostly quoted ones, had only lone atoms in pure metals, with no halogen and only two on a lattice site. It added the interstitials' zero-point energies. For the deepest H's energy against the enthalpy of solution in the bulk, in 14 cases (H), rev-vdW-DF2 was off by a mean 0.11 eV (24% of their mean size), and by 21% in the changes between them, which met our mark. The first figure is 42% in RPBE, 52% in BEEF-vdW and 23% in r²SCAN+rVV10. For the face's state against the deepest, beside the enthalpy of segregation, in 15 cases (C, S, Si and H), rev-vdW-DF2 was off by a mean 0.29 eV (23% of their mean size), and by 56% in the changes between them, which missed our mark. The first figure is 25% in RPBE, 25% in BEEF-vdW and 30% in r²SCAN+rVV10. Those on a lattice site were off by 0.70 eV (50%) and 0.75 eV (79%), against measurements that we had marked beforehand as weak.", "In random samples, the differences between a case's states and tops moved by a mean 0.01 eV (1% of their mean size) and at most 0.10 eV, in 174 cases, with two more k-points each way in rev-vdW-DF2. Lone atoms' formation energies then moved by a mean 0.01 eV (1% of their mean size) and at most 0.14 eV, in 171 cases. The Bader charges' grid wasn't tested.", "Our DFT code, a second code with its own datasets, differed on the energies between states and tops by a mean 0.02 eV (1% of their mean size) and at most 0.14 eV, in 122 cases, and in r²SCAN+rVV10 by a mean 0.02 eV (1% of their mean size) and at most 0.15 eV, in 122 cases. It didn't repeat the formation energies.", "On lattice sites, a larger slab moved those differences in rev-vdW-DF2 by a mean 0.11 eV (13% of their mean size) and at most 0.53 eV, in 18 cases, and the formation energies by a mean 0.09 eV (5% of their mean size) and at most 0.59 eV, in 20 cases.", "Between the atoms, a larger slab moved those differences in rev-vdW-DF2 by a mean 0.08 eV (4% of their mean size) and at most 0.37 eV, in 9 cases, and the formation energies by a mean 0.05 eV (4% of their mean size) and at most 0.20 eV, in 9 cases.", "With three times the starts, on the same potential, 1 of 119 states and 1 of 15 tops were new or over 0.05 eV lower."], "sites": [{"site_under_the_outermost_atoms_Å": 0.0, "the_guest_lies": "in the site", "formation_energy_eV": {"rev-vdW-DF2": 2.49, "RPBE": 2.26, "BEEF-vdW": 2.16, "r²SCAN+rVV10": 2.58, "range": "0.42 eV, 18% of their mean size", "signs": "agree"}, "energy_over_that_at_4.2_Å_eV": {"rev-vdW-DF2": -0.86, "RPBE": -0.95, "BEEF-vdW": -1.0, "r²SCAN+rVV10": -0.96, "range": "0.14 eV, 15% of their mean size", "signs": "agree"}, "in_rev-vdW-DF2": {"move_off_the_site_Å": 0.53, "height_over_the_clean_face's_outermost_atoms_Å": 0.42, "nearest_neighbours_Å": {"Si": [2.39], "Rh": [2.56, 2.6, 2.68, 2.7]}, "bader_charge_e": -0.22, "largest_move_of_a_film_atom_Å": 0.21, "it_and_its_neighbours_Å": "Rh 0.00 0.00 0.42; Si -1.08 -1.30 -1.27; Rh -2.19 0.78 -0.65; Rh 1.28 -1.84 -0.89; Rh 2.38 0.69 -0.59; Rh 0.03 2.44 -0.74"}}, {"site_under_the_outermost_atoms_Å": 1.4, "the_guest_lies": "in the site", "formation_energy_eV": {"rev-vdW-DF2": 2.88, "RPBE": 2.76, "BEEF-vdW": 2.75, "r²SCAN+rVV10": 3.07, "range": "0.32 eV, 11% of their mean size", "signs": "agree"}, "energy_over_that_at_4.2_Å_eV": {"rev-vdW-DF2": -0.46, "RPBE": -0.45, "BEEF-vdW": -0.4, "r²SCAN+rVV10": -0.47, "range": "0.07 eV, 16% of their mean size", "signs": "agree"}, "in_rev-vdW-DF2": {"move_off_the_site_Å": 0.33, "height_over_the_clean_face's_outermost_atoms_Å": -1.43, "nearest_neighbours_Å": {"Si": [2.33, 2.75], "Rh": [2.52, 2.55, 2.58, 2.61, 2.61, 2.74]}, "bader_charge_e": -0.34, "largest_move_of_a_film_atom_Å": 0.47, "it_and_its_neighbours_Å": "Rh 0.00 0.00 -1.43; Si 1.09 1.51 -0.03; Rh 0.83 0.55 -3.74; Rh 2.29 -0.55 -0.45; Rh -1.26 2.06 -0.50; Rh -2.45 -0.55 -0.72; Rh 0.02 -2.37 -0.33; Rh -1.33 -1.33 -3.43; Si -0.12 2.53 -2.50"}}, {"site_under_the_outermost_atoms_Å": 2.6, "the_guest_lies": "in the site", "formation_energy_eV": {"rev-vdW-DF2": 3.17, "RPBE": 2.98, "BEEF-vdW": 2.89, "r²SCAN+rVV10": 3.28, "range": "0.39 eV, 13% of their mean size", "signs": "agree"}, "energy_over_that_at_4.2_Å_eV": {"rev-vdW-DF2": -0.18, "RPBE": -0.23, "BEEF-vdW": -0.27, "r²SCAN+rVV10": -0.27, "range": "0.09 eV, 38% of their mean size", "signs": "agree"}, "in_rev-vdW-DF2": {"move_off_the_site_Å": 0.3, "height_over_the_clean_face's_outermost_atoms_Å": -2.32, "nearest_neighbours_Å": {"Si": [2.4, 2.53, 2.57], "Rh": [2.6, 2.61, 2.62, 2.63, 2.68, 2.81]}, "bader_charge_e": -0.4, "largest_move_of_a_film_atom_Å": 0.52, "it_and_its_neighbours_Å": "Rh 0.00 0.00 -2.32; Si 2.10 0.78 -1.47; Si 1.02 1.49 -4.10; Si 0.89 -0.86 -0.07; Rh -0.17 1.30 -0.08; Rh -0.09 -2.41 -3.33; Rh 2.15 -0.64 -3.67; Rh -1.23 2.10 -3.32; Rh -1.40 -1.32 -0.46; Rh -2.48 -0.44 -3.56"}}, {"site_under_the_outermost_atoms_Å": 4.2, "the_guest_lies": "in the site", "formation_energy_eV": {"rev-vdW-DF2": 3.35, "RPBE": 3.21, "BEEF-vdW": 3.16, "r²SCAN+rVV10": 3.55, "range": "0.39 eV, 12% of their mean size", "signs": "agree"}, "in_rev-vdW-DF2": {"move_off_the_site_Å": 0.26, "height_over_the_clean_face's_outermost_atoms_Å": -4.19, "nearest_neighbours_Å": {"Si": [2.36, 2.4], "Rh": [2.57, 2.58, 2.59, 2.6, 2.69, 2.76]}, "bader_charge_e": -0.47, "largest_move_of_a_film_atom_Å": 0.36, "it_and_its_neighbours_Å": "Rh 0.00 0.00 -4.19; Si -1.05 -1.53 -2.72; Si -2.04 -0.72 -5.23; Rh 0.16 -1.22 -6.45; Rh -2.25 0.73 -3.16; Rh 1.29 -2.13 -3.48; Rh 0.03 2.49 -3.45; Rh 2.48 0.48 -3.28; Rh 1.42 1.32 -6.16"}}], "run_times": ["rev-vdW-DF2 single points on a crystal at several volumes in VASP, 3 runs (1 to 8 atoms): 361 to 872 s each on 16 vCPUs (AMD EPYC).", "RPBE single points on a crystal at several volumes in VASP, 3 runs (1 to 8 atoms): 23 to 295 s each on 16 vCPUs (AMD EPYC, Intel Xeon).", "BEEF-vdW single points on a crystal at several volumes in VASP, 3 runs (1 to 8 atoms): 242 to 846 s each on 16 vCPUs (AMD EPYC, Intel Xeon).", "r²SCAN+rVV10 single points on a crystal at several volumes in VASP, 3 runs (1 to 8 atoms): 82 to 819 s each on 16 vCPUs (AMD EPYC).", "a search with the learned potential PET-MAD, 5 runs (64 atoms): 43 to 84 s each on 16 vCPUs (AMD EPYC).", "rev-vdW-DF2 relaxation of a slab in VASP, with the learned potential PET-MAD choosing the steps, 7 runs (64 atoms): 979 to 1,660 s each on 16 vCPUs (AMD EPYC, Intel Xeon).", "rev-vdW-DF2 single point on a slab in VASP, with Bader's charges by critic2, 5 runs (64 atoms): 456 to 996 s each on 16 vCPUs (AMD EPYC, Intel Xeon).", "RPBE, BEEF-vdW and r²SCAN+rVV10 single points on a slab in VASP, 5 runs (64 atoms): 2,163 to 4,244 s each on 16 vCPUs (AMD EPYC, Intel Xeon).", "rev-vdW-DF2 test for spin in VASP, 5 runs (64 atoms): 1,438 to 6,619 s each on 16 vCPUs (AMD EPYC)."]}